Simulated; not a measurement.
{"formula": "CsCo2P6O18", "space_group": "C2/m", "property": "altermagnetism and spin splitting", "method": {"name": "r²SCAN+U (U = 2.3 eV on Co)", "program": "The DFT code and BoltzTraP2 26.3.1", "known_error": "Its classing of a given order agreed with a second analysis for all 137 antiferromagnets in our tests, and r²SCAN overstated the largest splitting by 40% in the one metal that we set against photoemission (Yang et al., arXiv:2405.12575)."}, "notes": ["These values belong to the calculated collinear order, which may well not be the real one, and another order would have others.", "The remaining notes are on the crystal's structure and ground state.", "r²SCAN+U can choose the wrong magnetic order, or give one to a crystal that really has none."], "caution": "The crystal's structure or ground state is in some doubt; see the notes after the results.", "structure": {"cell": {"a": 12.808, "b": 12.694, "c": 5.1, "beta": 110.95}, "sites": [["Cs", "2a", 0, 0, 0], ["Co", "4f", 0.25, 0.25, 0.5], ["P", "4h", 0, 0.2524, 0.5], ["P", "8j", 0.1664, 0.3815, 0.9323], ["O", "4i", 0.3644, 0, 0.1614], ["O", "8j", 0.0486, 0.3294, 0.7613], ["O", "8j", 0.0925, 0.1915, 0.458], ["O", "8j", 0.1869, 0.3704, 0.2372], ["O", "8j", 0.2449, 0.1552, 0.1736]], "relaxed_in": "r²SCAN+U (U = 2.3 eV on Co)", "starting_structure": "a guess, made by putting other elements into another crystal's structure, and relaxing or resizing it with learned potentials"}, "values": {"is_altermagnet": true, "largest_spin_moment_within_a_sphere_μB": 2.9, "wave_type": "d", "mean_splitting_in_the_top_1_eV_of_filled_states_eV": 0.004, "mean_splitting_in_the_bottom_1_eV_of_empty_states_eV": 0.002, "largest_splitting_in_those_filled_states_eV": 0.009, "largest_spin_polarisation_of_a_current_percent": 24, "is_clearly_below_other_sorts_of_order": false, "best_other_order_less_best_altermagnet_meV_per_magnetic_atom": null}, "ground_state": {"method": "r²SCAN+U", "program": "dft", "energy_above_hull_meV_per_atom": 0, "magnetic_order": "antiferromagnetic", "kind_of_order_is_decided_in_this_method": false}, "notes_on_the_results": {"notes": ["In the calculated order, spins are parallel out to 5.10 Å, and opposed in all of the Co–Co pairs at 6.35 Å and in all at 6.40 Å. The real crystal's pattern can be another.", "It is an altermagnet, of d-wave type. No translation or inversion takes one spin's atoms to the other's, but a twofold rotation does. So the two spins' bands are split, with a sign that changes across two surfaces through Γ. Of the orders that were searched, the best that isn't an altermagnet came out no higher than it. That compares the best order of each sort on the structure and k-points of the search's rougher runs, and so leaves out what each gains by relaxing. An order that alternates from cell to cell is no altermagnet. For each of the 5 distinct ways to double the cell, the one that is most like this order was also run, with no atom moved from this order's own relaxed structure. The lowest of those, which alternates across the (010) planes, lies within 4 meV per Co of it, which is too close to rank.", "The splittings leave out spin–orbit coupling, and are between each band and the same band of the other spin at its k-point. A mean splitting is over a mesh of 251 k-points that is skewed to keep off the planes where symmetry allows no splitting. The largest splitting found in the top 1 eV of the filled states is 0.009 eV, between −0.09 and −0.08 eV from the Fermi level, at a point near k = (0.33, 0.5, 0.15). Bands are paired in order of energy, which understates a splitting where they cross. By BoltzTraP2, at 300 K and with one relaxation time for both spins, a current is polarised by up to 24%, one way along [3 2 −1] and the other way along [3 −2 −1]. Here k is in the reciprocal axes of the conventional cell.", "The remaining notes are on the crystal's structure and ground state.", "The ground state's Fermi level lies about 0.2 eV above a gap of about 1.0 eV, with 1 electron between them for every 27 atoms, and about 0.1 eV below a gap of about 2.2 eV, with 1 hole between them for every 27 atoms. A functional without exact exchange, or a high symmetry, can spread out a carrier that the real crystal traps.", "The crystal comes out as a metal with its U, which suits insulators: a U favours moments, and an order of charges or orbitals that would open a gap can be missed."]}, "run_times": {"this_property": ["r²SCAN+U single point with band energies (27 atoms, 256 k-points, bands at 125 k-points, spin-polarised): 4.3 min on 16 vCPUs (Intel Xeon).", "BoltzTraP2, band interpolation and Boltzmann transport for one spin (27 atoms, 1 band, 290 irreducible k-points): 2 s on 16 vCPUs (AMD EPYC).", "r²SCAN+U single point, 6 runs (spin-polarised): from 84 s to 3.9 min (both of those: 54 atoms, 64 k-points) on 16 vCPUs, summing to 13 min.", "Together these used 4.6 vCPU-hours."]}}